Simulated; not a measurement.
{"step": "Si2H6* → 2 SiH3*", "covered_by": "acac*, 4 in the cell, or 2.3 a nm²", "abbreviations": {"acac": "acetylacetonate, C5H7O2"}, "face": "Mo(110)", "about": "Part of a network of reactions for the thermal atomic layer deposition of Mo on itself. The slab was cut from the crystal at rev-vdW-DF2's lattice (a = 3.149 Å), and is 6.7 Å thick, with its lowest 50% of atoms held. In rev-vdW-DF2's tests of this slab with Cl, CO and an adatom, a finer k-mesh than the energies' moved an energy of adsorption by up to 0.03 eV (1.5%), a wider cell (where the site was the same) by 0.02 eV (0.8%), and more held layers by 0.02 eV (0.9%), where the percentages are of those energies' mean size. ", "method": "Plane-wave PAW DFT in our DFT code. rev-vdW-DF2 made the structures and vibrations, from starts that learned potentials proposed, and r²SCAN+rVV10, optB88-vdW and RPBE are single points on those structures. optB88-vdW is close kin to rev-vdW-DF2, so their agreement shows little. RPBE has no dispersion, so it binds large fragments too weakly, to the slab and to each other. A star marks what is adsorbed. Energies are electronic, with no zero-point energy unless they say so. PET-MAD ran with D3 dispersion. The slab is Mo100, with its lowest 50 atoms held, in a cell of 1.75 nm² by 25 Å, with a dipole correction. Its k-mesh is 2×2 shifted for structures and 3×3 for energies, which are extrapolated from a Gaussian smearing of 0.2 eV. Each energy had a search for lower electronic states. rev-vdW-DF2's also tested for a magnet, and the other methods have spin only where it found one. In a bond or a structure the slab's atoms are marked (s) and the layer's (l), and z is from the slab's highest atom under the layer alone. Atoms count as bonded within 1.22 times the sum of their covalent radii plus 0.1 Å, and hollows of different stacking aren't told apart. Wavenumbers are with the slab held still, so by the reduced mass the stretch of a bond to one of its atoms is too low, by up to about half where that atom is much the lighter. The layer is held still too, so the stretch of a heavy atom's bond to one of its light atoms can be several times too low. The layer's copies are spectators, and whatever the equation names is added to them. Every structure has that same count, which stay whole on the slab but are arranged anew, and its energy is taken against the layer alone, as its own search arranged it, which needn't be the lowest way. What is added can squeeze the spectators into the rest of a small cell, which can cost more than on a wide face at this coverage. Only a metal atom that is added, bare or in a complex, may bond to spectators, and not if one of its ligands is their like. Any other bond to one counts as another species, and so as another step. Whether such a layer would form, or last at a process's temperature, isn't tested here. Each reactant and product is at its lowest found, in a cell of its own with the whole layer. But Si2H6* was sought by landing the free molecule, so a lower form may lie behind a barrier. A path may pass through such a form, and the values still count from the given one.", "the_layer_alone_in_rev-vdW-DF2": {"copies_by_their_bonds": {"C to 1 Mo (×2); C to 2 Mo; O to 2 Mo (×2)": 3, "C to 2 Mo (×3); O to 2 Mo; O to 3 Mo": 1}}, "search": "The learned potential PET-MAD began 36 scans and 80 guesses with the bonds half made, and refined the lowest. DFT tried 4 of its lowest paths, and a lower one may exist. Moves between sites, of the spectators too, are taken to be faster than the step.", "known_errors": ["Against 15 barriers of small molecules on Ru, Rh, Ir and NiAl, derived from measurements (three are those of functionals that match molecular beams, one of them RPBE), the mean absolute error was 0.41 eV (46% of the mean size) in rev-vdW-DF2, 0.50 (55%) in r²SCAN+rVV10, 0.35 (39%) in optB88-vdW and 0.16 (18%) in RPBE. On average rev-vdW-DF2 put the 7 from the gas 0.56 eV (77%) too low, the 5 splittings on the surface 0.29 eV (31%) too low and the 3 recombinations 0.28 eV (22%) too high. In rev-vdW-DF2, 29 differences between them of over 0.2 eV (0.87 on average) were 58% off, and 86% had the right sign. So rev-vdW-DF2 missed our pass mark (0.2 eV and 25%, with differences under 50% off and 85% right in sign). RPBE met it. Trends between faces are barely tested. No measured case had a halogen, a precursor or a large ligand, or was on Mo or a silicide.", "That check is of clean faces. Among spectators only two values were checked, water's binding among O on Ru and CO's barrier to burning among O on Rh (with 0.44 of a layer, against the measured 0.5), and the mean absolute error was 0.18 eV (20% of the mean size) in rev-vdW-DF2, 0.33 (37%) in r²SCAN+rVV10, 0.18 (21%) in optB88-vdW and 0.27 (30%) in RPBE. These are too few for a pass.", "A lower arrangement may exist. A fragment that is no step's reactant has seldom had such a start.", "Of 161 random states and tops on covered faces, a search twice as long from another seed found one lower by over 0.1 eV for 29 (18%), by 1.12 eV at most, and only a higher one for 25. It found one for 1 of the 2 that had none.", "In 14 random cases with no spin in the narrower cells, VASP's r²SCAN+rVV10 gave the saddles' heights over their two ends within 0.008 eV of this program's on average (1.0% of their mean size), and 0.04 eV at worst."], "outcome": "On the lowest proposed path DFT couldn't converge this step's saddle, so the barrier is only an estimate, which may be too high or too low. The top is no stationary point: DFT relaxed it with its reacting coordinates held where PET-MAD's path was highest, and with springs on any other bond within the adsorbate that was about to part. ", "reaction_energy_eV": {"covered": {"rev-vdW-DF2": -2.32, "r²SCAN+rVV10": -2.55, "optB88-vdW": -2.11, "RPBE": -2.13, "range": "0.44 eV, 19% of their mean size (0.44 eV without RPBE)", "signs": "agree"}}, "entrance": "PET-MAD pressed the molecule through the layer onto the slab and lifted it off in several ways, and DFT relaxed only the highest point of the lowest one or two, with the height of its centre held and springs that keep its bonds from stretching far, which can raise it. A point whose layer then moved by over 0.8 Å is passed over, so the easiest way in may be lower. It lay 6.0 Å from the slab, and at -0.08 eV against the free molecule in rev-vdW-DF2. So no clear barrier over the gas was seen, but the potential may hide one further in. The layer moved by up to 0.4 Å in that relaxation, so a point further in may lie higher.", "in_rev-vdW-DF2": {"apart": {"Si2H6*": "Si to 4 Mo; H to 1 Mo (×3); Si to 1 Mo", "SiH3*": "Si to 3 Mo; H to 1 Mo (×2)"}, "at_the_top": {"bonds_to_the_slab_Å": {"Si1–Mo(s)": [2.52, 2.53, 2.64], "H3–Mo(s)": [1.82], "H4–Mo(s)": [1.83], "Si5–Mo(s)": [2.41, 2.99], "H7–Mo(s)": [1.77, 2.16]}, "own_bonds_Å": {"Si1–H2": 1.5, "Si1–H3": 1.73, "Si1–H4": 1.75, "Si1–Si5": 2.4, "Si5–H6": 1.5, "Si5–H7": 1.79, "Si5–H8": 1.52}, "bader_charge_e": -0.88, "bader_charges_e": {"Si1": 1.09, "H2": -0.61, "H3": -0.5, "H4": -0.48, "Si5": 1.31, "H6": -0.64, "H7": -0.41, "H8": -0.64}, "work_function_eV": {"the_layer_alone": 3.74, "with_it": 3.69}, "wavenumbers_cm-1": "50 107 190 269 304 361 387 403 457 468 511 539 603 647 947 989 1043 1069 1535 1572 1657 1971 2071 2092", "to_the_nearest_spectators_Å": ["H3–H(l) 2.28", "H7–O(l) 2.52", "Si5–H(l) 2.63"], "structure_Å": "Si1 0.00 0.00 1.84; H2 -0.33 0.25 3.28; H3 -1.29 -1.14 1.71; H4 0.63 1.63 1.72; Si5 1.38 -1.92 2.23; H6 2.35 -1.82 3.37; H7 2.72 -1.16 1.33; H8 0.21 -2.66 2.85; Mo(s) -1.22 -1.07 -0.11; Mo(s) 1.57 -1.06 -0.01; Mo(s) 0.58 1.51 -0.10; Mo(s) 2.52 -3.55 -0.01; Mo(s) 4.35 -0.98 -0.09; H(l) -2.65 -0.97 3.53; O(l) 4.48 0.64 1.39; H(l) 1.68 -4.40 3.04"}}, "notes": ["Some of the clean face's values are from a cell of another width.", "Where a top lies below the reactants or the products, the barrier is only the rise to the higher of those."], "doubts": ["Some of these results are doubtful; see the notes after them."], "notes_on_the_results": {"doubts": ["On PET-MAD 41 of 56 starts of Si2H6* broke up, so it may split where it reaches the slab, as most of those starts put it in a ready hole in the layer. Its state is only the lowest that stayed whole."]}, "run_times": ["a search for a fragment's layers with the learned potential PET-MAD (212 atoms): 4,289 s on 16 vCPUs (AMD EPYC).", "anneals by molecular dynamics, and relaxations with a learned potential, and not DFT (156 atoms): 136 s on one shared H100.", "relaxations with a learned potential, and not DFT (156 atoms): 3 s on one shared H100.", "rev-vdW-DF2 relaxation of a slab in our DFT code, 4 runs (156 atoms): 498 to 811 s each on 16 vCPUs (AMD EPYC).", "a run of our DFT code that needed more memory, 3 runs (156 to 164 atoms): 304 to 781 s each on 16 vCPUs (AMD EPYC, Intel Xeon).", "rev-vdW-DF2 single point on a slab in our DFT code, with a search for lower electronic states, 3 runs (156 to 164 atoms): 386 to 485 s each on 32 vCPUs (AMD EPYC, Intel Xeon).", "a search for a fragment's poses with the learned potential PET-MAD (108 atoms): 342 s on 16 vCPUs (Intel Xeon).", "a search for a fragment's poses among spectators with the learned potential PET-MAD (164 atoms): 1,414 s on 16 vCPUs (Intel Xeon).", "a search for a step's saddles with the learned potential PET-MAD (164 atoms): 5,937 s on 16 vCPUs (AMD EPYC).", "rev-vdW-DF2 search for a saddle and its ends in our DFT code, with the learned potential PET-MAD choosing the steps (164 atoms): 9,725 s on 16 vCPUs (Intel Xeon).", "r²SCAN+rVV10 single point on a slab in our DFT code, with a search for lower electronic states, 2 runs (156 to 164 atoms): 420 to 564 s each on 16 vCPUs (AMD EPYC, Intel Xeon).", "optB88-vdW single point on a slab in our DFT code, with a search for lower electronic states, 2 runs (156 to 164 atoms): 115 to 179 s each on 16 vCPUs (AMD EPYC).", "RPBE single point on a slab in our DFT code, with a search for lower electronic states, 2 runs (156 to 164 atoms): 149 to 218 s each on 16 vCPUs (AMD EPYC, Intel Xeon).", "rev-vdW-DF2 single point on a slab in our DFT code, with a search for lower electronic states (156 atoms): 78 s on 16 vCPUs (AMD EPYC).", "rev-vdW-DF2 force constants of an adsorbate by finite differences in our DFT code, 2 runs (164 atoms): 1,784 to 2,731 s each on 16 vCPUs (Intel Xeon)."]}